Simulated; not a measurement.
{"formula": "Ba2Cu3As4", "space_group": "Ibam", "property": "relaxed structure and formation energy", "method": {"name": "r²SCAN", "program": "dft", "known_error": "On compounds other than oxides and halides in our tests, it missed measured formation enthalpies by 0.06 eV per atom and volumes by 1.6% on average. Its competing phases and elements may have used any of our builds. Put on one zero, their energies agreed within 0.13 meV per atom in nine of ten, but about one magnetic run in fifty ended in another state."}, "notes": ["A learned potential took the relaxation's first steps, and DFT finished it. No distortion of lower symmetry was looked for, except any that an order of spins or orbitals brings, so the crystal may be unstable against one.", "The hull is built from a list of measured and predicted phases of these elements, in the same method. Most of those were relaxed by a learned potential and then loosely by DFT, which in a few left the potential's cell as it was.", "In our tests the cohesive energies of 22 transition metals missed by 0.4 eV per atom on average, and a compound carries its elements' errors in proportion.", "The states at the Fermi level are averaged over about 0.1 eV.", "A label such as Cu1 counts that element's sites, in the structure's order.", "The formation energy is relative to bcc Ba, fcc Cu and black As (not its usual form).", "Our list of phases has no other structure of this formula, so none was compared."], "structure": {"cell": {"a": 9.872, "b": 12.673, "c": 6.389}, "sites": [["Ba", "8j", 0.2087, 0.3872, 0], ["Cu", "4a", 0, 0, 0.25], ["Cu", "8g", 0, 0.2233, 0.25], ["As", "8j", 0.1231, 0.6569, 0], ["As", "8j", 0.1265, 0.1187, 0]], "relaxed_in": "r²SCAN", "before_relaxation": {"source": "a guess, made by putting other elements into another crystal's structure, and relaxing or resizing it with learned potentials", "space_group": "Ibam", "cell": {"a": 9.88, "b": 12.633, "c": 6.375}, "sites": [["Ba", "8j", 0.2102, 0.3855, 0], ["Cu", "4a", 0, 0, 0.25], ["Cu", "8g", 0, 0.2229, 0.25], ["As", "8j", 0.1209, 0.6555, 0], ["As", "8j", 0.1288, 0.1184, 0]]}}, "values": {"formation_energy_eV_per_atom": -0.692, "energy_above_hull_meV_per_atom": 0, "cohesive_energy_eV_per_atom": 3.72, "band_gap_eV": 0.0, "states_at_fermi_level_per_eV_per_atom": 0.29, "unenhanced_sommerfeld_coefficient_mJ_per_K2_per_mol_of_atoms": 0.68, "density_g_per_cm3": 6.36, "volume_Å3_per_atom": 22.21, "magnetic_order": "none", "dimensions_of_bonding": 3, "is_polar": false, "nearest_neighbours_Å": {"Cu–As": 2.42, "Ba–As": 3.32}, "neighbours": {"Ba": "9 As at 3.32 to 3.59 Å and 6 Cu (2 at 3.33, 2 at 3.58 and 2 at 3.59 Å) [1 more As at 4.13 Å]", "Cu1": "4 As at 2.52 Å and 2 Cu at 2.83 Å [CuAs₄ tetrahedron, angles 101 to 121°]", "Cu2": "4 As (2 at 2.42 and 2 at 2.52 Å) and 1 Cu at 2.83 Å [CuAs₄ tetrahedron, angles 99 to 120°]", "As1": "2 Cu at 2.52 Å, 1 As at 2.52 Å and 5 Ba at 3.32 to 3.52 Å", "As2": "4 Cu (2 at 2.42 and 2 at 2.52 Å), 1 As at 2.52 Å and 4 Ba (1 at 3.36, 1 at 3.50 and 2 at 3.59 Å)"}, "lowest_mixture_of_other_formulas": [{"formula": "BaCu2As2", "space_group": "I4/mmm", "share_of_atoms": 0.833, "formation_energy_eV_per_atom": -0.615, "structure_is_from": "the Materials Project"}, {"formula": "BaAs2", "space_group": "Pc", "share_of_atoms": 0.167, "formation_energy_eV_per_atom": -0.978, "structure_is_from": "the Materials Project"}], "energy_above_that_mixture_meV_per_atom": -17}, "notes_on_the_results": {"notes": ["Through its 9 As, Ba shares faces with 4 Ba and 2 Cu, edges with 7 Ba and 4 Cu, and corners with 2 Ba and 12 Cu. Through its 4 As, Cu1 shares edges with 4 Ba and 4 Cu, and corners with 8 Ba and 4 Cu (Cu–As–Cu 119°). Through its 4 As, Cu2 shares faces with 2 Ba, edges with 2 Ba and 3 Cu, and corners with 8 Ba and 2 Cu (Cu–As–Cu 119°).", "The relaxed crystal is itself among the listed phases, one built by analogy with a form of Ba₂Cu₃P₄.", "No lower state came from starting with parallel spins.", "Its electrons could fill whole bands, but these overlap the next by at least 1.14 eV."]}, "run_times": {"relaxation_and_ground_state": ["The learned potential PET-MAD, first guess at the structure, which DFT may not use (18 atoms): 11 s on 4 vCPUs (Intel Xeon).", "r²SCAN single point, 2 runs (18 atoms): 18 s (24 k-points, spin-polarised) and 22 s (96 k-points, light settings) on 4 vCPUs (AMD EPYC).", "r²SCAN single point, 3 runs (18 atoms): from 15 s (96 k-points, spin-polarised, light settings) to 17 s (256 k-points) on 16 vCPUs (AMD EPYC), summing to 47 s.", "r²SCAN relaxation (18 atoms, 96 k-points, 5 steps): 15 s on 16 vCPUs (AMD EPYC).", "r²SCAN single point with band energies (18 atoms, 135 k-points, bands at 122 k-points): 33 s on 16 vCPUs (AMD EPYC).", "Together these used 29 vCPU-minutes."]}}